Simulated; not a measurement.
{"series": "Na in place of Zn at the dislocations of ZnTe", "what_changes": "the dislocation", "about": "These values are gathered from the members' own records, and the series may have further members that aren't given here. A pair of members is compared in the methods that have both. The methods disagree on it if two put it in opposite orders, each by more than any stated margin, and it's otherwise too close to tell if one is within that margin. Signs are counted likewise. A percentage is null where the mean size is within the margin. Agreement between methods doesn't show that they're right.", "quantities": [{"quantity": "the binding energy at the best place found, with the Fermi level at mid-gap unless a note says otherwise, in eV (positive for attraction)", "methods_and_checks": ["Plane-wave PAW DFT, on periodic arrays of dislocations 1 to 4 nm apart. r²SCAN relaxed the structures, and the other methods are single points. This kind of calculation missed its small check against measurements. In Si, r²SCAN binds neutral O 44% and neutral B 90% more strongly than measured, and neutral Au 53% more weakly, though measurements average over sites. A weaker check of sites, mostly against images of nitride alloys, passed with 9 of 10: in eight cases in GaN, AlN and diamond (four from one experiment) r²SCAN puts the solute on the observed side of the core, as its size alone would, and in GaN it picks the dislocation that gathers more Al, but not the one that gathers more Mg. Binding energies in other hosts, and the charge levels, are unchecked."], "members": [{"member": "30° Shockley partial (Te core)", "note": "Its charge is +1 at the core and −1 in the perfect crystal. Its record lists doubts.", "r²SCAN": 0.14, "HSE06": 0.34, "dielectric-dependent r²SCAN hybrid": 0.15}, {"member": "30° Shockley partial (Zn core)", "note": "Its charge is −1 at the core and −1 in the perfect crystal. Its record lists doubts.", "r²SCAN": 0.93, "HSE06": 0.95, "dielectric-dependent r²SCAN hybrid": 0.93}, {"member": "perfect screw dislocation (glide set)", "note": "Its charge is −1 at the core and −1 in the perfect crystal.", "r²SCAN": 0.84, "HSE06": 0.87, "dielectric-dependent r²SCAN hybrid": 0.83}], "agreement": {"margin": 0.03, "all methods": {"on_each_member's_sign": {"agree": 3, "disagree": 0}, "on_each_pair's_order": {"agree": 3, "disagree": 0}}, "HSE06 against r²SCAN": {"on_each_member's_sign": {"agree": 3, "disagree": 0}, "on_each_pair's_order": {"agree": 3, "disagree": 0}, "mean_difference": 0.0833, "mean_absolute_difference_as_percent_of_the_mean_size": 13.1, "mean_absolute_difference_in_changes_between_members_as_percent_of_their_mean_size": 22.8}, "dielectric-dependent r²SCAN hybrid against r²SCAN": {"on_each_member's_sign": {"agree": 3, "disagree": 0}, "on_each_pair's_order": {"agree": 3, "disagree": 0}, "mean_difference": 0.0, "mean_absolute_difference_as_percent_of_the_mean_size": 1.0, "mean_absolute_difference_in_changes_between_members_as_percent_of_their_mean_size": 2.5}}}]}